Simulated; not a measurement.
{"property": "how strain changes a hop's barrier", "host": "zinc-blende GaAs", "formula": "GaAs", "defect": "an interstitial Mo", "symbol": "Mo_i", "method": "Plane-wave PAW DFT, in a supercell of 256 sites with one k-point away from Γ, Gaussian smearing of 0.01 eV and no symmetry, at 0 K and without vibrations, dispersion or spin–orbit coupling. The starts are the lowest form and the highest saddle of the lowest path for long-range travel that a search with elastic bands had found in r²SCAN, without strain and with an older build. r²SCAN relaxed the atoms to 0.005 eV/Å without strain, and to 0.01 at each strain of the series. The saddle, to twice those forces, came from a minimum-mode search that tested its curvature and order once but not its ends, and was mostly followed by relaxations across that mode and our own Newton steps along it. HSE06 and PBEsol each moved the atoms again, without strain. Each method has its own lattice and elastic constants, and its cutoff's middle is 450 eV in r²SCAN, 390 eV in HSE06 and 390 eV in PBEsol. Each relaxed cell was searched for lower electronic states, with an open shell's net spin held. A strained one starts from the unstrained structure and magnetic order, so another form may come lower under strain. Dipoles come from the stress less the perfect supercell's, averaged over the defect's own symmetry.", "known_error": "This kind missed its check against measurements. The main methods missed five measured migration volumes, all small, by 93% of their mean size on average. Only one was in a host with a gap, germanium, where r²SCAN has the right sign but over twice the size. No saddle's anisotropy was checked. A migration volume can depend on the supercell's size, mostly in oxides and Ge. In r²SCAN a larger supercell changed 13 of 77 migration volumes by over 10% and 0.5 Å³, with a median of 19% among those. Ten of them were among the 32 in oxides, and two among the five in Ge.", "definitions": "Strain and stress are positive in tension. The conventional cell's a lies along x and its b in the plane of x and y, and tensors are listed as xx, yy, zz, yz, xz and xy. The elastic dipole is minus the formation energy's slope in the strain, with the atoms' chemical potentials fixed. The relaxation volume is that energy's slope in the pressure, where 1 Å³ is 6.24 meV/GPa. It's the crystal's change of volume at a fixed number of sites. An atom's listed neighbours are only its nearest, and may leave out bonds that are over about a tenth longer. The barrier is the saddle's energy over the lowest form's, which needn't lie beside it, and leaves out the defect's formation. The migration dipole is the saddle's less the mean over the lowest form's orientations, and a positive migration volume means that pressure raises the barrier. Under biaxial strain the crystal is a film on the named plane with a free face, and under uniaxial stress a bar along the named direction with free sides, both by linear elasticity. Slopes are for the printed orientation under each equivalent plane or direction. The series takes at each sign the one that lowers the energy most, as if the defect could turn, and does so for the form and the saddle separately, so it gives the easiest copy of this hop, which needn't be enough for long-range travel. The barrier's slopes hold only while a strain splits the lowest form's orientations by less than kT.", "notes": ["By the search, a change of spin on the way could lower the barrier.", "This charge needn't be the stable one at a given Fermi level.", "In r²SCAN the search for lower electronic states lowered the saddle by 0.27 eV, and the values are for that lower state."], "host_crystal": {"space_group": "F-43m", "a_b_c_Å": {"r²SCAN": [5.668, 5.668, 5.668], "HSE06": [5.684, 5.684, 5.684], "PBEsol": [5.659, 5.659, 5.659]}, "volume_per_atom_Å3": {"r²SCAN": 22.76, "HSE06": 22.95, "PBEsol": 22.66}, "bulk_modulus_GPa": {"r²SCAN": 72, "HSE06": 72, "PBEsol": 69}, "elastic_constants_in_r²SCAN_GPa": {"C11": 117, "C12": 50, "C44": 60}, "band_gap_eV": {"r²SCAN": 0.96, "HSE06": 1.28, "PBEsol": 0.43}, "gap_under_pressure_meV_per_GPa": {"r²SCAN": 110.7, "HSE06": 117.0, "PBEsol": 107.0}}, "lowest_form": {"charge": 0, "net_spin_μB": 0, "structure_in_r²SCAN": {"point_group_within_0.04_Å": "-43m", "in_words": "One Mo lies between the sites, with 4 Ga at 2.56 Å and 6 As at 2.86 Å.", "nearest_atoms_Å": ["Mo 0.00 0.00 0.00", "Ga 1.48 -1.48 1.48", "Ga -1.48 1.48 1.48", "Ga -1.48 -1.48 -1.48", "Ga 1.48 1.48 -1.48", "As -2.86 0.00 0.00", "As 0.00 -2.86 0.00", "As 2.86 0.00 0.00", "As 0.00 2.86 0.00", "As 0.00 0.00 2.86", "As 0.00 0.00 -2.86"]}, "Bader_charges_and_volumes_in_r²SCAN": "Mo +0.38 e and 18.2 Å³; the perfect host's As -0.77 e and 28.9 Å³; the perfect host's Ga +0.77 e and 16.6 Å³", "elastic_dipole_eV": {"r²SCAN": [3.6, 3.6, 3.6, 0.0, 0.0, 0.0], "HSE06": [2.8, 2.8, 2.8, 0.0, 0.0, 0.0], "PBEsol": [2.6, 2.6, 2.6, 0.0, 0.0, 0.0]}, "relaxation_volume_Å3": {"r²SCAN": 7.9, "HSE06": 6.2, "PBEsol": 6.1}}, "saddle": {"charge": 0, "net_spin_μB": 4, "structure_in_r²SCAN": {"point_group_within_0.04_Å": "m", "in_words": "One Mo lies between the sites, with 1 Ga at 2.42 Å, 2 As at 2.53 Å, 2 Ga at 2.70 Å and 1 As at 2.73 Å. The host's other largest moves are As by 0.36 Å, As by 0.36 Å and Ga by 0.36 Å. The largest moments, in μB, are 2.75 on Mo, 0.15 on As, 0.12 on As and 0.12 on As.", "nearest_atoms_Å": ["Mo 0.00 0.00 0.00", "Ga -2.15 0.79 0.79", "As -0.29 -1.01 2.30", "As -0.29 2.30 -1.01", "Ga 1.09 0.72 -2.36", "Ga 1.09 -2.36 0.72", "As 2.49 -0.79 -0.79"]}, "Bader_charges_and_volumes_in_r²SCAN": "Mo +0.54 e and 18.6 Å³", "elastic_dipole_eV": {"r²SCAN": [14.0, 11.1, 11.1, -2.4, -1.4, -1.4], "HSE06": [13.4, 10.7, 10.7, -2.6, -1.5, -1.5], "PBEsol": [12.7, 9.8, 9.8, -1.3, -1.2, -1.2]}, "relaxation_volume_Å3": {"r²SCAN": 26.7, "HSE06": 25.8, "PBEsol": 24.9}}, "hop": {"largest_moves_between_its_ends": "Mo by (0.9, 1.9, 0.9) Å", "barrier_eV": {"r²SCAN": 1.24, "HSE06": 1.19, "PBEsol": 1.64}, "migration_dipole_eV": {"r²SCAN": [10.4, 7.5, 7.5, -2.4, -1.4, -1.4], "HSE06": [10.7, 7.9, 7.9, -2.6, -1.5, -1.5], "PBEsol": [10.1, 7.2, 7.2, -1.3, -1.2, -1.2]}, "migration_volume_Å3": {"r²SCAN": 18.8, "HSE06": 19.6, "PBEsol": 18.8}, "slopes_of_the_barrier": {"meV_per_%_of_biaxial_strain": {"(0 0 1), (0 1 0)": {"r²SCAN": -115, "HSE06": -118, "PBEsol": -108}, "(1 0 0)": {"r²SCAN": -62, "HSE06": -67, "PBEsol": -53}}, "meV_per_%_of_strain_under_uniaxial_stress": {"[1 1 0], [1 0 1]": {"r²SCAN": -42, "HSE06": -43, "PBEsol": -40}, "[1 -1 0], [1 0 -1]": {"r²SCAN": -71, "HSE06": -73, "PBEsol": -66}, "[0 1 1]": {"r²SCAN": -5, "HSE06": -7, "PBEsol": -13}, "[0 1 -1]": {"r²SCAN": -55, "HSE06": -59, "PBEsol": -39}}}, "classical_rates_with_an_assumed_prefactor_of_1e13_per_s": {"at_400_°C": {"log10_of_hops_per_s": {"r²SCAN": 3.7, "HSE06": 4.1, "PBEsol": 0.8}, "factor_at_1_GPa_of_pressure": {"r²SCAN": 0.13, "HSE06": 0.12, "PBEsol": 0.13}, "range_of_the_methods_in_decades": 3.3}}}, "agreement_of_the_methods": "Each of the defect's volumes and slopes has 3 methods. Of the 9 that aren't close to zero, they agree on every sign, and their range is a median 10% of the largest size.", "series_in_r²SCAN": {"hydrostatic_pressure": {"volume_change_%": [-1.5, 0.0, 1.5], "pressure_GPa": [1.13, 0.0, -1.05], "lowest_form": {"change_in_formation_energy_meV": [56, 0, -52], "mean_distance_from_Mo_to_its_4_nearest_Ga_Å": [2.555, 2.561, 2.568]}, "saddle": {"change_in_formation_energy_meV": [184, 0, -178], "mean_distance_from_Mo_to_its_3_nearest_Ga_Å": [2.598, 2.609, 2.62]}, "barrier_eV": [1.371, 1.242, 1.116]}, "biaxial_strain_on_(0 0 1)_unless_another_is_named": {"strain_%": [-2.0, -1.0, 0.0, 1.0, 2.0], "stress_GPa": [-2.68, -1.29, 0.0, 1.2, 2.31], "volume_change_per_unit_strain": 1.15, "lowest_form": {"change_in_formation_energy_meV": [92, 43, 0, -39, -73], "mean_distance_from_Mo_to_its_4_nearest_Ga_Å": [2.552, 2.557, 2.561, 2.566, 2.571]}, "saddle": {"plane": ["(1 0 0)", "(1 0 0)", null, "(0 0 1)", "(0 0 1)"], "change_in_formation_energy_meV": [198, 101, 0, -159, -324], "mean_distance_from_Mo_to_its_3_nearest_Ga_Å": [2.592, 2.6, 2.609, 2.617, 2.627]}, "barrier_eV": [1.349, 1.3, 1.242, 1.122, 0.992]}, "uniaxial_stress_along_[1 1 0]_unless_another_is_named": {"strain_%": [-1.0, 0.0, 1.0], "stress_GPa": [-1.26, 0.0, 1.19], "volume_change_per_unit_strain": 0.56, "lowest_form": {"change_in_formation_energy_meV": [18, 0, -22], "mean_distance_from_Mo_to_its_4_nearest_Ga_Å": [2.559, 2.561, 2.564]}, "saddle": {"direction": ["[0 1 1]", null, "[1 -1 0]"], "change_in_formation_energy_meV": [22, 0, -96], "mean_distance_from_Mo_to_its_3_nearest_Ga_Å": [2.609, 2.609, 2.619]}, "barrier_eV": [1.247, 1.242, 1.168]}}, "run_times": ["r²SCAN relaxation and search for lower states of the perfect supercell, in the DFT code (256 atoms): 281 s on 32 vCPUs (AMD EPYC).", "r²SCAN relaxation and search for lower states, in the DFT code (257 atoms): 959 s on 32 vCPUs (AMD EPYC 9755).", "r²SCAN relaxations and searches for lower states under strain of the perfect supercell, in the DFT code, 6 runs (256 atoms): 476 to 838 s each on 32 vCPUs (AMD EPYC).", "r²SCAN relaxations and searches for lower states under strain, in the DFT code (257 atoms): 7,605 s on 32 vCPUs (AMD EPYC 9755).", "r²SCAN saddle search and search for lower states, in the DFT code (257 atoms): 8,904 s on 32 vCPUs (AMD EPYC 9755).", "r²SCAN saddle searches and searches for lower states under strain, in the DFT code (257 atoms): 10,403 s on 32 vCPUs (Intel Xeon 6975P-C).", "HSE06 relaxation and search for lower states of the perfect supercell, in the DFT code (256 atoms): 90 s on one H200.", "HSE06 relaxation and search for lower states, in the DFT code (257 atoms): 187 s on one H100.", "HSE06 saddle search and search for lower states, in the DFT code (257 atoms): 131 s on one H100.", "PBEsol relaxation and search for lower states of the perfect supercell, in the DFT code (256 atoms): 171 s on 32 vCPUs (AMD EPYC).", "PBEsol relaxation and search for lower states, in the DFT code (257 atoms): 392 s on 32 vCPUs (AMD EPYC 9755).", "PBEsol saddle search and search for lower states, in the DFT code (257 atoms): 3,283 s on 32 vCPUs (AMD EPYC 9755)."]}